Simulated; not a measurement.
{"material": "amorphous Nb₁O₁.₈₂N₀.₄₅ on 4H-SiC", "family": "amorphous insulators on GaN and silicon carbide", "design": {"channel": "4H-SiC", "host": "Nb", "guest": null, "share": 0.4, "nitrogen": 0.2}, "what": "one cell of amorphous Nb₁O₁.₈₂N₀.₄₅", "formula": "Nb31N15O55", "method": "Quenched from the melt with the learned potential PET-MAD, which also gave the vibrations, and relaxed with its cell in r²SCAN (our DFT code). The gap with vibrations is from one snapshot, so its difference from the gap at rest is noisy. A gap is at Γ. It passes over one filled level for every 20 anions, and up to as many empty ones that are spread over fewer than ten atoms. Our DFT code is version 0.2.0, and VASP is version 6.6.1, in our patched build r10. PET-MAD gives forces in two ways, as the gradient of its energy and by a quicker direct prediction, which needn't agree with it. This cell was quenched with the gradient, and the glasses in the method's own check against measurements with the direct forces. The optical permittivity is from r²SCAN in VASP.", "check_against_measurements": {"summary": "Barriers for holes were compared with 18 photoemission values from three groups, mostly of simple oxides on GaN. A change of insulator within one group's values was 0.63 eV off, against 1.03 eV for predicting no change, but among the metal oxides alone it was hardly better than predicting no change. Barriers for electrons failed the same check (1.6 eV off, no better than no change), and oxynitrides, the interface's own dipole and the other properties are unchecked.", "properties": {"barrier for holes": {"bar": "missed, with an error in a change of 0.63 eV, where 0.5 was allowed and predicting no change gives 1.03", "least_change_taken_as_resolved": "0.65 eV"}}, "failed": {"barrier for electrons": "an error in a change of 1.63 eV, against a bar of 0.50 and 1.60 for predicting no change"}}, "known_limit": "Against 12 measured cases on GaN and SiC, ten of this method's conduction edges were within about 0.8 eV, as often high as low. MgO's was about 3 eV too low, and that of an oxide of Al and Ti 1.5 eV too high. So a change in the barrier for electrons between insulators was no better than predicting none.", "caveats": ["By our own rule, a cell is partly crystallised if its cations' strongest Bragg peak is over half a perfect crystal's. Glassy ones have 0.15 to 0.4 of it, and some lie between.", "The hybrid's gaps of these glasses can miss those of real films by about 2 eV either way. Silica's is 9.9 eV against a measured 8.9 (Afanas'ev and Stesmans, 2000), and MgO's barriers on GaN are 2.3 eV for holes and 0.1 for electrons, against a measured 1.2 and 2.8 (Supardan and colleagues, 2019)."], "quench_ps": 13.8, "partly_crystallised": false, "density_g_cm3": 4.142, "optical_permittivity_zz": 5.197, "gap_ev": {"r2scan": 2.808, "hse06": 3.644, "dielectric_dependent_pbe0": 3.938, "dielectric_dependent_pbe0_with_vibrations": 3.817}, "cations": {"Nb": {"anions_around": 5.29, "median_bond_angstrom": 1.956}}, "largest_force_left_ev_angstrom": 0.038, "structure_from_learned_potential": {"lattice_angstrom": [[11.722, 0.0, 0.0], [0.0, 11.722, 0.0], [0.0, 0.0, 11.722]], "sites_fractional": [["O", 0.9089, 0.5001, 0.568], ["Nb", 0.222, 0.5357, 0.6965], ["Nb", 0.0183, 0.876, 0.7011], ["O", 0.8618, 0.5864, 0.1656], ["Nb", 0.1193, 0.0308, 0.41], ["N", 0.1543, 0.5103, 0.55], ["O", 0.8093, 0.5552, 0.8529], ["Nb", 0.8722, 0.9258, 0.0348], ["O", 0.3246, 0.9524, 0.8022], ["O", 0.696, 0.547, 0.0354], ["Nb", 0.0294, 0.1742, 0.6941], ["N", 0.4407, 0.849, 0.6222], ["O", 0.9682, 0.631, 0.9696], ["O", 0.6316, 0.1961, 0.0834], ["O", 0.4506, 0.0409, 0.0943], ["Nb", 0.4458, 0.6708, 0.3406], ["O", 0.4229, 0.2134, 0.7184], ["O", 0.3062, 0.4034, 0.7403], ["Nb", 0.0161, 0.4006, 0.5502], ["O", 0.3819, 0.7225, 0.1901], ["N", 0.6504, 0.7149, 0.719], ["Nb", 0.1817, 0.2765, 0.2815], ["N", 0.9989, 0.0331, 0.1074], ["O", 0.9167, 0.2537, 0.5565], ["N", 0.5399, 0.5632, 0.2579], ["O", 0.2639, 0.9501, 0.4552], ["O", 0.2366, 0.355, 0.9481], ["O", 0.3291, 0.6481, 0.6717], ["O", 0.8373, 0.3535, 0.9823], ["O", 0.0831, 0.0985, 0.5582], ["Nb", 0.7859, 0.7069, 0.8068], ["Nb", 0.4754, 0.2004, 0.1044], ["Nb", 0.559, 0.1495, 0.756], ["N", 0.0608, 0.1533, 0.3148], ["O", 0.4713, 0.3667, 0.0889], ["O", 0.1992, 0.784, 0.069], ["O", 0.1932, 0.9694, 0.2464], ["Nb", 0.8015, 0.2154, 0.9033], ["O", 0.7953, 0.8178, 0.9271], ["Nb", 0.4241, 0.2217, 0.3874], ["O", 0.4699, 0.0903, 0.4702], ["O", 0.3468, 0.2272, 0.2326], ["N", 0.1628, 0.8371, 0.6456], ["O", 0.6484, 0.2436, 0.8466], ["Nb", 0.3535, 0.7044, 0.0361], ["Nb", 0.1626, 0.5326, 0.3797], ["N", 0.6762, 0.4035, 0.5962], ["O", 0.3994, 0.1849, 0.9416], ["Nb", 0.5626, 0.4989, 0.1152], ["Nb", 0.9293, 0.0666, 0.2517], ["O", 0.8225, 0.0645, 0.9563], ["Nb", 0.1398, 0.9403, 0.1057], ["O", 0.9091, 0.9225, 0.5804], ["O", 0.5428, 0.1857, 0.27], ["Nb", 0.1053, 0.704, 0.9463], ["O", 0.1772, 0.1788, 0.7846], ["O", 0.0711, 0.3375, 0.6906], ["Nb", 0.1642, 0.429, 0.0783], ["O", 0.4804, 0.3625, 0.4319], ["O", 0.267, 0.2162, 0.4234], ["N", 0.2111, 0.4414, 0.2404], ["N", 0.0313, 0.6112, 0.3495], ["N", 0.8849, 0.2104, 0.7753], ["Nb", 0.4168, 0.9327, 0.4802], ["Nb", 0.7489, 0.2643, 0.5567], ["O", 0.0151, 0.0234, 0.7639], ["O", 0.8454, 0.2024, 0.2074], ["Nb", 0.8717, 0.619, 0.3172], ["O", 0.435, 0.8403, 0.9869], ["Nb", 0.8283, 0.9067, 0.4447], ["Nb", 0.2965, 0.2679, 0.8307], ["O", 0.4628, 0.591, 0.0161], ["Nb", 0.5788, 0.7499, 0.5816], ["Nb", 0.3986, 0.9895, 0.9467], ["Nb", 0.8546, 0.5138, 0.0087], ["O", 0.6854, 0.393, 0.1917], ["O", 0.2996, 0.6261, 0.3895], ["N", 0.7044, 0.2886, 0.4073], ["O", 0.1232, 0.5899, 0.8065], ["Nb", 0.6988, 0.2504, 0.2426], ["O", 0.2194, 0.5806, 0.0277], ["N", 0.4871, 0.823, 0.3881], ["Nb", 0.6224, 0.4638, 0.4585], ["N", 0.5458, 0.6111, 0.492], ["N", 0.991, 0.9481, 0.3689], ["O", 0.1478, 0.2632, 0.1289], ["O", 0.69, 0.8507, 0.5176], ["Nb", 0.2999, 0.812, 0.7251], ["O", 0.7603, 0.5271, 0.3891], ["O", 0.0774, 0.372, 0.3937], ["O", 0.5367, 0.0213, 0.8448], ["O", 0.6575, 0.1428, 0.6276], ["O", 0.2765, 0.7352, 0.8731], ["O", 0.0136, 0.4484, 0.0645], ["O", 0.0037, 0.828, 0.06], ["O", 0.0617, 0.8229, 0.8531], ["O", 0.831, 0.7688, 0.3514], ["O", 0.9067, 0.747, 0.7142], ["O", 0.7902, 0.043, 0.3776], ["O", 0.8047, 0.9408, 0.1698], ["O", 0.2417, 0.0072, 0.0028]]}, "structure_after_r2scan": {"lattice_angstrom": [[11.476, -0.144, 0.122], [-0.144, 11.816, -0.175], [0.122, -0.175, 11.744]], "sites_fractional": [["O", 0.8755, 0.4319, 0.5691], ["Nb", 0.2099, 0.5151, 0.7023], ["Nb", 0.0193, 0.8732, 0.6866], ["O", 0.8632, 0.5852, 0.171], ["Nb", 0.1221, 0.0347, 0.4089], ["N", 0.1312, 0.5019, 0.5556], ["O", 0.8123, 0.5586, 0.8565], ["Nb", 0.873, 0.9343, 0.0259], ["O", 0.3194, 0.9328, 0.8099], ["O", 0.6967, 0.5574, 0.0412], ["Nb", 0.0313, 0.1644, 0.7064], ["N", 0.426, 0.8447, 0.622], ["O", 0.9735, 0.6404, 0.9793], ["O", 0.6428, 0.2099, 0.0772], ["O", 0.4673, 0.0442, 0.0817], ["Nb", 0.4331, 0.6781, 0.3365], ["O", 0.4254, 0.2145, 0.7126], ["O", 0.3137, 0.3998, 0.7422], ["Nb", 0.0174, 0.3684, 0.5483], ["O", 0.3761, 0.7246, 0.1944], ["N", 0.6453, 0.7129, 0.723], ["Nb", 0.1824, 0.2714, 0.2705], ["N", 0.0003, 0.0388, 0.1044], ["O", 0.9231, 0.224, 0.5777], ["N", 0.5325, 0.5655, 0.2664], ["O", 0.2663, 0.9488, 0.4367], ["O", 0.2533, 0.3603, 0.9567], ["O", 0.3025, 0.6407, 0.6721], ["O", 0.8305, 0.3612, 0.9952], ["O", 0.0919, 0.0853, 0.5639], ["Nb", 0.7841, 0.7057, 0.8062], ["Nb", 0.4831, 0.2028, 0.0971], ["Nb", 0.5655, 0.1599, 0.7512], ["N", 0.0572, 0.154, 0.3171], ["O", 0.4736, 0.3687, 0.089], ["O", 0.2065, 0.7969, 0.0671], ["O", 0.1971, 0.9875, 0.2351], ["Nb", 0.7967, 0.22, 0.9225], ["O", 0.7942, 0.8188, 0.923], ["Nb", 0.4238, 0.2141, 0.3834], ["O", 0.4722, 0.0909, 0.4694], ["O", 0.3501, 0.2232, 0.2256], ["N", 0.1636, 0.8443, 0.6148], ["O", 0.6538, 0.2533, 0.8482], ["Nb", 0.3621, 0.7072, 0.0312], ["Nb", 0.1515, 0.5296, 0.3887], ["N", 0.6433, 0.4148, 0.5978], ["O", 0.4166, 0.1885, 0.9336], ["Nb", 0.5648, 0.5002, 0.1229], ["Nb", 0.928, 0.0627, 0.2534], ["O", 0.8073, 0.0661, 0.9645], ["Nb", 0.1492, 0.9549, 0.0933], ["O", 0.9062, 0.9217, 0.5786], ["O", 0.5492, 0.1864, 0.2656], ["Nb", 0.1153, 0.711, 0.9459], ["O", 0.1803, 0.1769, 0.7995], ["O", 0.0929, 0.3243, 0.6833], ["Nb", 0.1676, 0.4361, 0.0814], ["O", 0.4683, 0.36, 0.4268], ["O", 0.2626, 0.201, 0.4145], ["N", 0.2079, 0.4392, 0.2443], ["N", 0.0187, 0.6072, 0.3632], ["N", 0.9012, 0.2126, 0.8035], ["Nb", 0.4155, 0.9329, 0.4813], ["Nb", 0.7547, 0.2998, 0.5623], ["O", 0.0157, 0.0108, 0.7711], ["O", 0.8453, 0.1992, 0.2086], ["Nb", 0.8613, 0.6221, 0.3224], ["O", 0.4464, 0.8424, 0.9837], ["Nb", 0.8203, 0.9097, 0.4445], ["Nb", 0.3045, 0.2692, 0.8347], ["O", 0.468, 0.5927, 0.0249], ["Nb", 0.5687, 0.7529, 0.5897], ["Nb", 0.4118, 0.9871, 0.9348], ["Nb", 0.857, 0.5211, 0.0116], ["O", 0.6884, 0.4024, 0.199], ["O", 0.2866, 0.6268, 0.3973], ["N", 0.7174, 0.2989, 0.4108], ["O", 0.1194, 0.5671, 0.819], ["Nb", 0.704, 0.2607, 0.249], ["O", 0.2157, 0.589, 0.0392], ["N", 0.4873, 0.8277, 0.3868], ["Nb", 0.6003, 0.4748, 0.4621], ["N", 0.5281, 0.6187, 0.498], ["N", 0.9894, 0.9495, 0.3657], ["O", 0.1425, 0.2636, 0.1228], ["O", 0.6807, 0.8563, 0.5245], ["Nb", 0.2772, 0.8019, 0.719], ["O", 0.7505, 0.5378, 0.4038], ["O", 0.0736, 0.3605, 0.3931], ["O", 0.5414, 0.0226, 0.8254], ["O", 0.6703, 0.1642, 0.6282], ["O", 0.2904, 0.7146, 0.8802], ["O", 0.0154, 0.4522, 0.0624], ["O", 0.0196, 0.8489, 0.0115], ["O", 0.1082, 0.7991, 0.8145], ["O", 0.824, 0.7731, 0.352], ["O", 0.9096, 0.7437, 0.7113], ["O", 0.7835, 0.039, 0.3733], ["O", 0.8105, 0.9291, 0.1654], ["O", 0.2551, 0.0267, 0.9973]]}, "run_times": ["r²SCAN and HSE06 on the channel's crystal in our DFT code (8 atoms): 8 s on 16 vCPUs (Intel Xeon).", "melt and quench of the insulator on the channel with PET-MAD, 10 runs (274 atoms): 786 to 1,863 s each on 16 vCPUs (AMD EPYC, Intel Xeon).", "r²SCAN relaxation of the stack in our DFT code, 10 runs (370 atoms): 234 to 941 s each on 16 vCPUs (AMD EPYC, Intel Xeon).", "melt, quench and vibrations of the glass with PET-MAD, on its energy's gradient, 6 runs (101 atoms): 2,544 to 3,145 s each on 4 vCPUs (AMD EPYC).", "r²SCAN relaxation of the glass in our DFT code, 6 runs (101 atoms): 248 to 1,677 s each on 16 vCPUs (AMD EPYC, Intel Xeon).", "levels of the glass in our DFT code, once with HSE06 and twice with dielectric-dependent PBE0, 6 runs (101 atoms): 246 to 485 s each on 16 vCPUs (AMD EPYC, Intel Xeon)."]}